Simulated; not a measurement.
{"property": "capture of carriers at a defect's level", "host": "crystalline InGaZnO₄, with Ga and Zn ordered in rows", "formula": "InGaZnO4", "space_group": "P2/m", "defect": "Li on a site of Zn next to an interstitial H", "symbol": "Li_Zn–H_i", "level": "(+1/0)", "series": ["Capture at the levels of Li_Zn–H_i in crystalline InGaZnO₄, with Ga and Zn ordered in rows", "Capture at the (+1/0) level of Li_Zn in crystalline InGaZnO₄, with Ga and Zn ordered in rows, alone and with a neighbouring defect", "Capture at the (+1/0) level of H_i in crystalline InGaZnO₄, with Ga and Zn ordered in rows, alone and with a neighbouring defect"], "method": "Every value is calculated by DFT, and not measured, in our plane-wave PAW DFT code. Each is under its method's name: the screened hybrid HSE06; DD-r²SCAN, which is r²SCAN with a share of 1/ε∞ = 0.247 of unscreened exact exchange; the middle-range hybrid HISS; or plain r²SCAN, whose gap is too narrow. The cell has 168 sites, on r²SCAN's lattice, with one mean-value k-point and smooth cutoffs centred on 510 eV (HSE06 and HISS) and 540 eV (DD-r²SCAN and r²SCAN). Each charge's start came from a search of many sites, shapes and spins in r²SCAN and HSE06, on an earlier build. HSE06 relaxed those starts. To find two states that a downhill path joins, one charge's structure is then given the other charge and relaxed. Each method relaxed both states at those spins, and followed each along the line through the minima, with closed shells kept unpolarised. Lower electronic states were searched for at both minima's structures, and not at the other points. The points take a looser SCF tolerance than the default, which moved a test's energy by under 0.2 meV. Where the carrier leaves its orbital on the defect, the difference of the two curves is extended as a straight line. Levels have Kumagai and Oba's correction (Phys. Rev. B 89, 195205), and count from that method's own band edges. The ions beyond the cell are added, as a second vibration that a point charge displaces, to the relaxation energies, Huang–Rhys factors, light, barriers and cross-sections. Cross-sections follow Alkauskas, Yan and Van de Walle (Phys. Rev. B 90, 075202), on each method's anharmonic curves. All take HSE06's electron–phonon coupling with the bands within 26 meV of the edge, uncorrected for the cell's charge, and a point charge's Sommerfeld factor at HSE06's harmonic mean mass. That analysis is by our own code. There is no spin–orbit coupling, dispersion term, vibrational entropy or narrowing of the gap by vibrations.", "lab_check": {"result": "This kind missed most of the marks that were set before it was compared with measurements. Only its levels passed. The figures are HSE06's, mostly for Si, Ge and GaN, and no gate oxide or silicon nitride was checked.", "levels": "Passed in HSE06 and DD-r²SCAN, and missed in the other two. 55 of 57 were found, and missed by 0.13 eV on average (10% of the gap), and by up to 0.67. DD-r²SCAN's missed by 0.13, HISS's by 0.18 and r²SCAN's by 0.28. Differences within a host missed by 0.14 eV, which is 90% of their mean size, though those over 0.2 eV had the right sign in 93% of pairs. The only three in oxides (Ga₂O₃ and ZnO) were all about 0.4 eV too shallow (34 to 71% of their depth). HSE06's gaps of GaN and AlN are 8% too narrow, and the other hybrids' 5 to 16% too wide. Oxides' gaps may be further off.", "relaxation_energies": "Missed. 20 were too large by 0.17 eV on average (53% of the measured mean), as an offset and not a factor, and the other hybrids' were larger still. In GaN about 0.07 eV of that comes from how the measured ones are defined. Changes within a host were good to 28%, and those over 0.1 eV had the right sign in 96% of pairs. Ten phonon energies were 37% too low, largely as they leave out the ions beyond the cell.", "light": "Missed. All 16 energies were too low, by 0.45 eV on average (17%; DD-r²SCAN's missed by 12% and HISS's by 11%) and by up to 1.3 in ZnO, though changes over 0.2 eV within a host all had the right sign. Ten widths in GaN were within 11% on average, but their order was unreliable.", "cross_sections": "Missed badly. 30 of 44 got a value. The 16 that release under three times their relaxation energy were off by a median factor of 10, and by up to 10⁵. The other 14 were off by a median factor of about 6,000, and by up to 10¹⁰ or more, nearly all too low, as were all 7 at attractive centres.", "barriers": "Missed. The cross-sections' own had a value for only 11, which missed by 0.02 eV on average, or as much as their size. Of the 16 classical barriers on the curves, 8 were under 0.1 eV, and the rest were 0.12 to 2.3 eV. So a high barrier or a small cross-section here doesn't show that the real capture is slow."}, "known_error": "A random sample, of 69 levels of 25 defects, was repeated in HSE06 in a cell about twice as large, at one k-point. In gaps over 2 eV the levels moved by 0.3% of the gap on average, the relaxation energies by 1.5% of their mean and the barriers by 5% of theirs. In narrower gaps those were 1.3%, 7% and 27%, the last mostly in a few cases. Cross-sections typically moved under twofold, but at worst by over 10⁵ (in Ge). By the later, fuller set of those repeats, about one in nine distances between the minima, and one in seven Huang–Rhys factors, moved by 10% or more. Searching 26 crossings in all coordinates changed their barriers by about 20% of their mean, and lowered 5 by over 0.1 eV. In a small cell, VASP's HSE06 repeated 172 sums of the two relaxation energies to 0.3% of their mean in the wider gaps, and to 0.5% in the narrower. In one more it ended in another electronic state, and was 55% higher. A barrier that rests on an extended curve is rough. Searching 61 defects again, with three times the random moves, found a lower state at 7 of their 183 stable charges (4%).", "definitions": "Q is the mass-weighted distance along the straight line from the higher charge's minimum (x = 0) to the lower's (x = 1). A charge's relaxation energy is its energy at the other's structure above its own minimum. Its phonon energy is from the cell's curvature along Q about that minimum, and its Huang–Rhys factor counts the phonons in its relaxation. A barrier on the curves is the least classical energy at which the two states meet, with the carrier at its band's edge. Tunnelling or a crossing off the line can make a real activation energy far lower, and a repulsive centre's field adds to it. Marcus's is (released − λ)²/4λ, for the mean relaxation energy λ, where the two are within twofold. A capture is inverted if it releases more than the final charge's relaxation energy. Light's energies are vertical ones, between the level and that band's edge. They're given where they lie in the gap and both charges keep the carrier on the defect, and don't show that it glows. A width is at half height, for a Gaussian. It takes one vibration along the line for all those in the cell, and so is narrower than they would give wherever soft and stiff ones both take part. A cross-section is for direct capture by many phonons alone, into one final structure, and is the coefficient over √(3kT/m), with the density-of-states mass. It leaves out capture through excited or hydrogen-like states, other vibrations, Auger capture and light, so a real one can be far larger. The carrier is taken to be in its band, though many oxides trap holes by themselves. A host's atom between the sites, with an empty site beside it, has sometimes just swung aside by about 1 Å, with its bonds whole. A small v is a vacancy.", "band_gap_eV": {"HSE06": 3.02, "DD-r²SCAN": 4.08, "HISS": 4.04, "r²SCAN": 1.79}, "level_above_valence_band_eV": {"HSE06": 0.17, "DD-r²SCAN": 0.79, "HISS": 0.67}, "distance_between_the_minima_u½Å": {"HSE06": 2.62, "DD-r²SCAN": 2.88, "HISS": 2.92}, "longest_move_of_an_atom_Å": {"HSE06": 0.14, "DD-r²SCAN": 0.16, "HISS": 0.16}, "part_of_each_relaxation_energy_from_ions_beyond_the_cell_eV": 0.26, "states": [{"charge": 1, "net_spin_μB": 1, "structure_in_HSE06": "One H lies between the sites, with 1 O at 0.99 Å. One Li lies 0.33 Å from a 5-fold site of Zn, with 1 H at 1.82 Å and 5 O at 1.85 to 2.21 Å. Those two atoms are 1.82 Å apart.", "relaxation_is_a_rough_one_from_an_extended_curve_in": "HSE06, DD-r²SCAN and HISS", "relaxation_energy_eV": {"HSE06": 0.85, "DD-r²SCAN": 1.02, "HISS": 1.16}, "phonon_energy_meV": {"HSE06": 27, "DD-r²SCAN": 30, "HISS": 31}, "Huang_Rhys_factor": {"HSE06": 25.0, "DD-r²SCAN": 29.0, "HISS": 33.0}}, {"charge": 0, "net_spin_μB": 0, "structure_in_HSE06": "One H lies between the sites, with 1 O at 0.99 Å. One Li lies 0.34 Å from a 5-fold site of Zn, with 1 H at 1.83 Å and 5 O at 1.89 to 2.21 Å. Those two atoms are 1.83 Å apart.", "relaxation_energy_eV": {"HSE06": 1.14, "DD-r²SCAN": 1.31, "HISS": 1.4}, "phonon_energy_meV": {"HSE06": 34, "DD-r²SCAN": 34, "HISS": 35}, "Huang_Rhys_factor": {"HSE06": 30.0, "DD-r²SCAN": 35.0, "HISS": 36.0}}], "electron_capture": {"reaction": "Li_Zn–H_i(+1) + e⁻ → Li_Zn–H_i(0)", "centre": "attractive", "energy_released_eV": {"HSE06": 2.85, "DD-r²SCAN": 3.29, "HISS": 3.38}, "Marcus's_barrier_eV": {"HSE06": 0.87, "DD-r²SCAN": 0.97, "HISS": 0.86}, "emitted_light_eV": {"HSE06": 1.71, "DD-r²SCAN": 1.97, "HISS": 1.98}, "its_width_at_0_K_eV": {"HSE06": 0.53, "DD-r²SCAN": 0.54, "HISS": 0.56}, "doubts_on_the_cross_section": "The coupling along the line is very weak, as it is where symmetry forbids it, so other vibrations, or a band just past the edge, may carry the capture. An attractive centre often captures much faster through its hydrogen-like states.", "direct_multiphonon_cross_section_at_300_K_cm²": {"HSE06": 2e-23, "DD-r²SCAN": "under 1e-24", "HISS": "under 1e-24"}, "in_HSE06": {"coupling_eV_per_u½Å": 0.0015, "coupling_taken_at": "Li_Zn–H_i(+1)", "Sommerfeld_factor_at_300_K": 6.9, "coefficient_at_300_K_cm³_per_s": 4.6e-16, "cross_section_cm²": {"150 K": "under 1e-24", "450 K": 3.3e-22}, "its_activation_energy_near_300_K_eV": 0.17}}, "hole_capture": {"reaction": "Li_Zn–H_i(0) + h⁺ → Li_Zn–H_i(+1)", "centre": "neutral", "energy_released_eV": {"HSE06": 0.17, "DD-r²SCAN": 0.79, "HISS": 0.67}, "barrier_rests_on_an_extended_curve_in": "HSE06, DD-r²SCAN and HISS", "barrier_on_the_curves_eV": {"DD-r²SCAN": 0.02, "HISS": 0.06}, "Marcus's_barrier_eV": {"HSE06": 0.17, "DD-r²SCAN": 0.03, "HISS": 0.07}, "absorbed_light_that_frees_the_carrier_eV": {"HSE06": 1.31, "DD-r²SCAN": 2.11, "HISS": 2.06}, "direct_multiphonon_cross_section_at_300_K_cm²": {"HSE06": 3.8e-17, "DD-r²SCAN": 9.8e-15, "HISS": 1.5e-15}, "its_range_among_the_hybrids_in_decades": 2.4, "in_HSE06": {"coupling_eV_per_u½Å": 0.023, "coupling_taken_at": "Li_Zn–H_i(+1)", "Sommerfeld_factor_at_300_K": 1.0, "coefficient_at_300_K_cm³_per_s": 3.1e-10, "cross_section_cm²": {"150 K": 2.8e-18, "450 K": 1.2e-16}, "its_activation_energy_near_300_K_eV": 0.09}}, "agreement_between_methods": {"the_level_lies": {"in the gap's lower half": "HSE06, DD-r²SCAN and HISS"}, "the_lower_barrier_on_the_curves_is": {"the hole's": "HSE06, DD-r²SCAN and HISS"}, "the_electron's_capture_is": {"inverted": "HSE06, DD-r²SCAN and HISS"}, "the_hole's_capture_is": {"not inverted": "HSE06, DD-r²SCAN and HISS"}, "range_of_λ_among_the_hybrids_as_percent_of_its_mean": 25}, "atoms_in_HSE06": {"orbital_that_takes_the_carrier": "By Löwdin's projections at x = 0.5 and one k-point, which can make like atoms differ, it has 56% on O4 (mostly p), 6% on O8 (mostly p) and 6% on O2 (mostly p), and 5% on the half of the atoms that is furthest from the defect.", "bonds_and_near_distances_that_change_most_Å_from_+1_to_0": ["Zn2–O4 2.537 → 2.296", "Ga3–O4 1.980 → 1.865", "Ga2–O4 1.972 → 1.862", "O4–Li1 2.011 → 1.907", "Zn2–O10 1.925 → 2.010", "Ga3–O9 2.096 → 2.170"], "columns": "atom | place at x = 0, in Å from the defect's middle | move to x = 1, in Å | moments at x = 0 and 1, in μB | Bader charges likewise", "nearest_atoms": ["H1 | -0.01 0.74 -0.53 | 0.02 -0.02 0.02 | 0.00 0.00 | 0.60 0.60", "Li1 | 0.01 -0.74 0.53 | -0.08 -0.06 -0.03 | 0.00 0.00 | 0.89 0.89", "O1 | 0.02 1.28 0.30 | 0.00 0.00 0.01 | 0.00 0.00 | -1.33 -1.33", "O2 | -0.11 -0.50 -1.67 | 0.03 0.02 -0.02 | 0.04 0.00 | -1.31 -1.33", "O3 | 1.68 -1.51 0.69 | -0.01 0.00 -0.01 | 0.00 0.00 | -1.38 -1.38", "O4 | -1.81 -1.60 0.43 | 0.01 0.00 0.10 | 0.74 0.00 | -0.87 -1.38", "O5 | -0.01 -0.51 2.55 | 0.02 0.01 0.03 | 0.01 0.00 | -1.35 -1.36", "Ga1 | 1.64 2.30 0.28 | 0.00 0.00 0.01 | 0.00 0.00 | 2.00 2.00", "In1 | -0.07 1.35 -2.86 | 0.00 -0.01 0.00 | 0.00 0.00 | 1.96 1.96", "Zn1 | -1.74 2.30 0.21 | -0.01 -0.02 0.00 | 0.00 0.00 | 1.37 1.36", "O6 | 1.64 2.31 -1.66 | 0.00 0.00 0.01 | 0.00 0.00 | -1.33 -1.34", "O7 | -1.73 2.27 -1.77 | 0.00 0.00 0.00 | 0.00 0.00 | -1.31 -1.31", "Zn2 | -1.68 -1.50 2.96 | -0.02 -0.02 -0.14 | 0.01 0.00 | 1.34 1.36", "Ga2 | -1.73 -3.56 0.29 | -0.01 0.12 0.02 | 0.00 0.00 | 1.99 1.99", "Ga3 | -3.47 -0.54 0.29 | 0.10 -0.07 0.02 | 0.00 0.00 | 1.99 1.99", "O8 | -1.75 -3.39 2.39 | 0.00 -0.08 0.10 | 0.05 0.00 | -1.31 -1.34", "O9 | -3.35 -0.63 2.38 | -0.06 0.03 0.10 | 0.04 0.00 | -1.31 -1.34", "O10 | -1.66 -1.49 4.89 | 0.00 0.00 -0.05 | 0.00 0.00 | -1.31 -1.31"]}, "curves_in_HSE06": {"columns": "x | Q in u½Å | the cell's energy in eV above its own minimum, of Li_Zn–H_i(+1) | of Li_Zn–H_i(0). Brackets mark a point that the curve leaves out, as one charge's electrons are changing their state there or before it, and a dash one that wasn't obtained.", "points": ["-1.94 | -5.08 | 2.596 | 6.500", "-1.43 | -3.74 | 1.399 | 4.661", "-0.95 | -2.48 | 0.607 | 3.115", "-0.50 | -1.30 | 0.163 | 1.902", "0.00 | 0.00 | 0.000 | 0.881", "0.25 | 0.66 | 0.037 | 0.504", "0.50 | 1.31 | 0.134 | 0.228", "0.75 | 1.97 | (0.246) | 0.058", "1.00 | 2.62 | (0.286) | 0.000", "1.39 | 3.64 | (0.434) | 0.148", "1.78 | 4.66 | (0.878) | 0.612", "2.16 | 5.67 | (1.654) | 1.415", "2.56 | 6.70 | – | 2.619"]}, "host_crystal": {"primitive_cell_Å": ["6.6346 0.0248 0.0275", "-1.6479 2.8543 0.0000", "1.6985 0.9806 8.6074"], "supercell_matrix": [[-2, -3, 1], [0, 3, -1], [-1, -3, -1]], "nearest_image_Å": 13.2, "means_over_directions_in_r²SCAN": {"optical_permittivity": 4.05, "static_permittivity": 11.9, "mean_longitudinal_optical_phonon_meV": 70}, "masses_of_one_band_and_valley_in_HSE06": {"electron": {"density_of_states": 0.25, "harmonic_mean": 0.25}, "hole": {"density_of_states": 2.1, "harmonic_mean": 1.7}}}, "notes_on_the_results": {"notes_with_values_in_HSE06_unless_they_name_another_method": ["In r²SCAN a carrier spread over the cell on relaxing, so there are no values."]}, "run_times": ["HSE06 relaxation and search for lower electronic states in our DFT code, 3 runs (169 atoms): 23 to 29 s each on one H200.", "HSE06 in our DFT code: both charges' relaxations, the points of both curves, and the searches for lower electronic states (169 atoms): 204 s on one H200.", "HSE06 relaxation of the perfect supercell, and band edges in the primitive cell, in our DFT code (168 atoms): 20 s on one H200.", "HSE06 electron–phonon couplings with the band edges in our DFT code (169 atoms): 108 s on one H200.", "DD-r²SCAN in our DFT code: both charges' relaxations, the points of both curves, and the searches for lower electronic states (169 atoms): 354 s on one H200.", "DD-r²SCAN relaxation of the perfect supercell, and band edges in the primitive cell, in our DFT code (168 atoms): 27 s on one H200.", "HISS in our DFT code: both charges' relaxations, the points of both curves, and the searches for lower electronic states (169 atoms): 348 s on one H200.", "HISS relaxation of the perfect supercell, and band edges in the primitive cell, in our DFT code (168 atoms): 41 s on one H200.", "r²SCAN in our DFT code: both charges' relaxations, the points of both curves, and the searches for lower electronic states (169 atoms): 954 s on 32 vCPUs (AMD EPYC).", "r²SCAN relaxation of the perfect supercell, and band edges in the primitive cell, in our DFT code (168 atoms): 18 s on 32 vCPUs (AMD EPYC)."]}